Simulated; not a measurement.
{"formula": "TiVGe", "space_group": "I4/mmm", "property": "orbital make-up of the electronic states", "method": {"name": "r²SCAN, with Löwdin's projections of the states", "program": "our DFT code", "known_error": "In our tests on 61 crystals, our DFT code and VASP agreed within 0.05 eV on a centre and 1 point on a share nine times in ten, but another choice of orbitals often changes a share by 10 to 60% of itself, and typically moves a centre by 0.1 eV, or by 0.3 for an early metal's d and 0.7 for a metal's p."}, "notes": ["Our DFT code projects the states on free atoms' orbitals, made orthogonal by Löwdin's method, and our own script averages over energy, so counts and shares are approximate.", "A shell's centre is the mean energy of the middle 80% of its filled states, over all its element's atoms, and its marks are the means around their 10% and 90% points. Its count includes its share of the bonds, so a formally empty shell has one too.", "Energies are from the Fermi level, and states are counted down to −17 eV. A shell may have gaps between its marks, so its centre is a mean and needn't be a level. Weight in a distant band can pull a mark far out, and the centre too.", "Densities of states are of both spins, and are converged to about 5%, except beside narrow peaks and in dips. Those at the Fermi level are averaged over about 0.1 eV, so beside a steep edge they take in its tail.", "The rest of the states lies in shells that aren't named, such as most elements' outer s, or in no orbital, as between the atoms. Most metals' empty p shells aren't projected on, so their neighbours' counts and shares take in part of that weight."], "caution": "The crystal's structure or ground state is in some doubt; see the notes after the results.", "values": {"filled_shells": {"Ti 3d": {"electrons_per_atom": 3.0, "centre_eV": -1.62, "lower_mark_eV": -4.8, "upper_mark_eV": -0.3}, "V 3d": {"electrons_per_atom": 4.0, "centre_eV": -1.66, "lower_mark_eV": -3.8, "upper_mark_eV": -0.5}, "Ge 4s": {"electrons_per_atom": 1.4, "centre_eV": -9.29, "lower_mark_eV": -10.3, "upper_mark_eV": -6.7}, "Ge 4p": {"electrons_per_atom": 3.2, "centre_eV": -3.19, "lower_mark_eV": -5.0, "upper_mark_eV": -1.6}}, "states_at_the_fermi_level_per_eV_per_atom": 0.44, "mean_states_per_eV_per_atom_in_ranges_from_the_fermi_level": {"−1.5 to 0 eV": 0.88, "−0.3 to 0 eV": 0.55, "0 to 0.3 eV": 0.41, "0 to 1.5 eV": 0.74}, "shares_at_the_fermi_level_percent": {"Ti 3d": 46, "V 3d": 43, "Ge 4p": 7, "the rest": 4}, "states_at_the_fermi_level_per_eV_per_atom_of_its_element": {"Ti 3d": 0.61, "V 3d": 0.56, "Ge 4s": 0.003, "Ge 4p": 0.089}}, "structure": {"cell": {"a": 3.597, "c": 13.961}, "sites": [["Ti", "4e", 0, 0, 0.1762], ["V", "4c", 0, 0.5, 0], ["Ge", "4e", 0, 0, 0.3644]], "relaxed_in": "r²SCAN", "starting_structure": "a calculated one from the Open Quantum Materials Database"}, "ground_state": {"method": "r²SCAN", "program": "our DFT code", "energy_above_hull_meV_per_atom": 0, "magnetic_order": "antiferromagnetic"}, "notes_on_the_results": {"notes": ["Within 1.5 eV of the Fermi level the density of states, per eV and atom and averaged over about 0.1 eV, is highest (1.47) at the upper end of that range. Within 1.5 eV of the Fermi level it is lowest (0.37) at +0.30 eV.", "The remaining notes are on the crystal's structure and ground state.", "Only some starts reach its moments, and DFT often gives such a metal moments that the real one lacks, so this one's may not be real."]}, "run_times": {"this_property": ["Our DFT code, r²SCAN single point with density of states (12 atoms, 300 k-points, 1,620-point k-mesh for the density of states, spin-polarised): 62 s on 16 vCPUs (AMD EPYC)."]}}